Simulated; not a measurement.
{"formula": "CuSbOS", "space_group": "P4/nmm", "property": "band gap", "method": {"name": "HSE06, without phonons or spin–orbit coupling, but for the values that name the coupling", "program": "dft", "known_error": "In our tests on 80 compounds of Cu or Ag, HSE06 missed the measured gap by 0.35 eV on average, and was usually too narrow."}, "notes": ["HSE06's band edges were sought on its k-mesh, at points where the ground state's bands lie at or near their edges, and where its own levels pointed to a narrower gap. So a place that symmetry doesn't fix is usually taken from those bands, and is only rough.", "The change that spin–orbit coupling makes to the gap is from HSE06 made self-consistent with it.", "Coordinates of k are in the reciprocal axes of the conventional cell."], "structure": {"origin_choice": 2, "cell": {"a": 3.757, "c": 8.593}, "sites": [["Cu", "2a", 0.75, 0.25, 0], ["Sb", "2c", 0.25, 0.25, 0.3569], ["O", "2b", 0.75, 0.25, 0.5], ["S", "2c", 0.25, 0.25, 0.8286]], "relaxed_in": "r²SCAN", "starting_structure": "a calculated one from the Open Quantum Materials Database"}, "values": {"band_gap_eV": 1.06, "gap_type": "indirect", "valence_top_at": "near k = (0.18, 0.18, 0)", "conduction_bottom_at": "Z", "least_direct_gap_eV": 1.46, "least_direct_gap_at": "Z", "band_gap_with_spin_orbit_eV": 1.0, "least_direct_gap_with_spin_orbit_eV": 1.41}, "ground_state": {"method": "r²SCAN", "program": "dft", "energy_above_hull_meV_per_atom": 116, "band_gap_eV": 0.48, "band_gap_with_spin_orbit_eV": 0.43, "magnetic_order": "none"}, "run_times": {"this_property": ["HSE06 single point with band energies, 2 runs (8 atoms, bands at 2 k-points): 9 s (36 k-points) and 19 s (128 k-points) on 16 vCPUs (AMD EPYC).", "HSE06+SOC single point with band energies (8 atoms, 36 k-points, bands at 2 k-points): 43 s on 16 vCPUs (AMD EPYC).", "Together these used 19 vCPU-minutes."]}}